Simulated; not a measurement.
{"guest": "O", "face": "NiSi(010)", "about": "O on the face and between the atoms under it. That bears on whether it gathers at the face of a growing film of NiSi, or is buried in it. The face was cut from the crystal with a = 5.16, b = 3.36, c = 5.60 Å, with Ni and Si outermost.", "coverage": "6 O atoms in the cell, or 10.4 on each nm². One goes under the face while the others stay on their sites.", "method": "Plane-wave PAW DFT in VASP 6.6.1, with its usual datasets at 450 eV. rev-vdW-DF2 made the structures, from the proposals of the learned potential PET-MAD. RPBE, BEEF-vdW and r²SCAN+rVV10 are single points on those, with all lengths scaled to each one's own lattice. The face is an ideal one, in a small cell with no other defect, and energies are electronic unless they say otherwise. The slab is Ni28Si28, 10.0 Å thick with its lowest 16 atoms held, in a cell of 0.58 nm² by 23.6 Å. Its k-mesh is 3×3 for structures and 5×5 for energies, which are extrapolated from a Gaussian smearing of 0.2 eV, and have a dipole correction. The slab's runs have no spin, and each state was tested for a magnet from one start in rev-vdW-DF2. Against rev-vdW-DF2's, lengths are +1.0% in RPBE, +0.5% in BEEF-vdW, -0.8% in r²SCAN+rVV10. A depth is measured from the surface that a ball of radius 4 Å traces as it rolls over the film's nuclei. An atom is on the face where that is negative, shallow down to 2.15 Å, and deep from there to 4.3 Å.", "search": "PET-MAD relaxed 64 layers on the lone atom's sites, and DFT 3 of them. The layer is the lowest whose atoms all stay apart and on the face. The atom that goes under is PET-MAD's most weakly bound, among those whose removal moves no other by over 0.9 Å, if there are any. PET-MAD relaxed 480 starts of that atom, on the face and under it, and found 77 minima that leave the other atoms on their sites. DFT relaxed the lowest few of each zone, and also started in up to three shallow holes where PET-MAD has no minimum. A zone's state is the lowest that ended there. Any structure in which whole planes of the film had slid was set aside, even if lower, since these values are for the unfaulted film. PET-MAD then tried 67 bands between near minima, and 48 pushes of the atom. A top is the highest saddle that DFT converged on the lowest route that was found between two states, and was followed down on both sides. A route may begin at any site on the face whose depth is less than −0.8 Å, since moves along the face are taken to be easier. A lower state or route may exist, and a hop this near the face needn't have the bulk's barrier. Last, as a test, each buried state with a film atom over 0.6 Å off its clean site was shaken at random, by about 0.08 Å an atom, and relaxed again. One such shake can miss an unstable state.", "known_errors": ["Our check against measurements, mostly quoted ones, had only lone atoms in pure metals, with no halogen and only two on a lattice site. It added the interstitials' zero-point energies. For the deepest H's energy against the enthalpy of solution in the bulk, in 14 cases (H), rev-vdW-DF2 was off by a mean 0.11 eV (24% of their mean size), and by 21% in the changes between them, which met our mark. The first figure is 42% in RPBE, 52% in BEEF-vdW and 23% in r²SCAN+rVV10. For the face's state against the deepest, beside the enthalpy of segregation, in 15 cases (C, S, Si and H), rev-vdW-DF2 was off by a mean 0.29 eV (23% of their mean size), and by 56% in the changes between them, which missed our mark. The first figure is 25% in RPBE, 25% in BEEF-vdW and 30% in r²SCAN+rVV10. Those on a lattice site were off by 0.70 eV (50%) and 0.75 eV (79%), against measurements that we had marked beforehand as weak.", "For the barriers against measured ones, most of which are of diffusion in the bulk and were set beside the inner hop's, in 15 cases (C, H, N and O), rev-vdW-DF2 was off by a mean 0.24 eV (18% of their mean size), and by 34% in the changes between them, which missed our mark. The first figure is 17% in RPBE, 19% in BEEF-vdW and 19% in r²SCAN+rVV10.", "In random samples, the differences between a case's states and tops moved by a mean 0.01 eV (1% of their mean size) and at most 0.10 eV, in 174 cases, with two more k-points each way in rev-vdW-DF2. Lone atoms' formation energies then moved by a mean 0.01 eV (1% of their mean size) and at most 0.14 eV, in 171 cases. The Bader charges' grid wasn't tested.", "Our DFT code, a second code with its own datasets, differed on the energies between states and tops by a mean 0.02 eV (1% of their mean size) and at most 0.14 eV, in 122 cases, and in r²SCAN+rVV10 by a mean 0.02 eV (1% of their mean size) and at most 0.15 eV, in 122 cases. It didn't repeat the formation energies.", "On lattice sites, a larger slab moved those differences in rev-vdW-DF2 by a mean 0.11 eV (13% of their mean size) and at most 0.53 eV, in 18 cases, and the formation energies by a mean 0.09 eV (5% of their mean size) and at most 0.59 eV, in 20 cases.", "Between the atoms, a larger slab moved those differences in rev-vdW-DF2 by a mean 0.08 eV (4% of their mean size) and at most 0.37 eV, in 9 cases, and the formation energies by a mean 0.05 eV (4% of their mean size) and at most 0.20 eV, in 9 cases.", "With three times the starts, on the same potential, 1 of 119 states and 1 of 15 tops were new or over 0.05 eV lower."], "states": {"on the face": {"mean_formation_energy_eV": {"from": "H2O less H2, in the gas", "rev-vdW-DF2": -1.18, "RPBE": -0.82, "BEEF-vdW": -1.11, "r²SCAN+rVV10": -1.33, "range": "0.51 eV, 46% of their mean size", "signs": "agree"}, "in_rev-vdW-DF2": {"depth_Å": -1.18, "height_over_the_clean_face's_outermost_atoms_Å": 1.34, "nearest_neighbours_Å": {"Si": [1.66, 1.69]}, "nearest_other_guest_Å": 2.54, "bader_charge_e": -1.52, "largest_move_of_a_film_atom_Å": 0.95, "strain_energy_of_the_film_without_its_guests_on_the_structures_mesh_eV": 2.19, "wavenumbers_cm-1": "221 555 761"}}, "shallow": {"energy_over_that_on_the_face_eV": {"signs": "agree"}, "in_rev-vdW-DF2": {"depth_Å": 1.07, "height_over_the_clean_face's_outermost_atoms_Å": -0.66, "nearest_neighbours_Å": {"Si": [1.69, 1.85], "Ni": [2.03]}, "nearest_other_guest_Å": 2.54, "bader_charge_e": -1.5, "largest_move_of_a_film_atom_Å": 1.02, "strain_energy_of_the_film_without_its_guests_on_the_structures_mesh_eV": 2.7, "wavenumbers_cm-1": "328 388 689"}}, "deep": {"energy_over_that_on_the_face_eV": {"rev-vdW-DF2": 3.05, "RPBE": 3.15, "BEEF-vdW": 3.21, "r²SCAN+rVV10": 3.27, "range": "0.22 eV, 7% of their mean size", "signs": "agree"}, "in_rev-vdW-DF2": {"depth_Å": 2.2, "height_over_the_clean_face's_outermost_atoms_Å": -2.0, "nearest_neighbours_Å": {"Si": [1.74, 1.77], "Ni": [1.92, 2.0]}, "nearest_other_guest_Å": 3.42, "bader_charge_e": -1.53, "largest_move_of_a_film_atom_Å": 1.2, "strain_energy_of_the_film_without_its_guests_on_the_structures_mesh_eV": 4.71, "wavenumbers_cm-1": "380 487 595"}}}, "barriers": {"rates": "By transition-state theory for one atom, at kT/h over the highest in free energy of the top and the two states, with no tunnelling or count of equivalent paths. Only that atom vibrates, harmonically and as in rev-vdW-DF2, with modes under 50 cm⁻¹ raised to that. At a top it has the two modes across its own motion.", "°C": [200, 300, 400], "from the face to the shallow state": {"route": "PET-MAD's route has 8 saddles, of which DFT tried the highest 4.", "inward": {"barrier_eV": {"rev-vdW-DF2": 2.44, "RPBE": 2.5, "BEEF-vdW": 2.46, "r²SCAN+rVV10": 2.61, "range": "0.17 eV, 7% of their mean size"}, "rev-vdW-DF2_zero_point_change_to_the_top_eV": -0.03, "rev-vdW-DF2_prefactor_at_300_°C_per_s": "7.3e+12", "log10_rate_constant_per_s": {"rev-vdW-DF2": [-12.8, -8.3, -5.1], "RPBE": [-13.4, -8.8, -5.5], "BEEF-vdW": [-13.0, -8.5, -5.3], "r²SCAN+rVV10": [-14.7, -9.8, -6.4], "range": [1.9, 1.5, 1.3]}}, "outward": {"barrier_eV": {"rev-vdW-DF2": 1.1, "RPBE": 1.01, "BEEF-vdW": 1.1, "r²SCAN+rVV10": 1.23, "range": "0.22 eV, 20% of their mean size"}, "rev-vdW-DF2_zero_point_change_to_the_top_eV": -0.03, "rev-vdW-DF2_prefactor_at_300_°C_per_s": "7.6e+12", "log10_rate_constant_per_s": {"rev-vdW-DF2": [1.5, 3.5, 4.9], "RPBE": [2.3, 4.2, 5.5], "BEEF-vdW": [1.4, 3.4, 4.9], "r²SCAN+rVV10": [0.1, 2.3, 3.9], "range": [2.2, 1.9, 1.6]}}, "top_in_rev-vdW-DF2": {"depth_Å": 0.22, "height_over_the_clean_face's_outermost_atoms_Å": -0.41, "nearest_neighbours_Å": {"Si": [1.71, 1.75], "Ni": [2.02]}, "nearest_other_guest_Å": 2.46, "bader_charge_e": -1.53, "largest_move_of_a_film_atom_Å": 1.19, "strain_energy_of_the_film_without_its_guests_on_the_structures_mesh_eV": 3.57, "wavenumbers_cm-1": "316 679", "it_and_its_neighbours_Å": "O 0.00 0.00 -0.41; Si -0.56 1.23 -1.45; Si 1.27 -0.73 0.55; Ni 0.62 -1.34 -1.79; O -2.37 -0.53 1.20; O 1.99 0.59 1.24; O 0.16 -1.51 1.52; O 1.82 3.18 0.88; O -1.75 -3.30 1.47"}, "minima_on_its_two_sides_in_rev-vdW-DF2": {"outer": {"is": "shallow", "depth_Å": 0.53, "eV_against_the_top_on_the_structures_mesh": -0.23}, "inner": {"is": "on the face", "depth_Å": -0.26, "eV_against_the_top_on_the_structures_mesh": -0.59}}}, "from the shallow state to the deep state": {"route": "PET-MAD's route has 4 saddles, of which DFT tried the highest 3.", "inward": {"barrier_eV": {"rev-vdW-DF2": 2.0, "RPBE": 1.95, "BEEF-vdW": 2.12, "r²SCAN+rVV10": 2.24, "range": "0.29 eV, 14% of their mean size"}, "rev-vdW-DF2_zero_point_change_to_the_top_eV": -0.02, "rev-vdW-DF2_prefactor_at_300_°C_per_s": "5.9e+12", "log10_rate_constant_per_s": {"rev-vdW-DF2": [-8.4, -4.7, -2.1], "RPBE": [-7.9, -4.3, -1.7], "BEEF-vdW": [-9.7, -5.7, -3.0], "r²SCAN+rVV10": [-11.0, -6.8, -3.9], "range": [3.1, 2.5, 2.2]}}, "outward": {"barrier_eV": {"rev-vdW-DF2": 0.3, "RPBE": 0.28, "BEEF-vdW": 0.27, "r²SCAN+rVV10": 0.36, "range": "0.09 eV, 30% of their mean size"}, "rev-vdW-DF2_zero_point_change_to_the_top_eV": -0.02, "rev-vdW-DF2_prefactor_at_300_°C_per_s": "7.0e+12", "log10_rate_constant_per_s": {"rev-vdW-DF2": [9.9, 10.4, 10.8], "RPBE": [10.0, 10.6, 10.9], "BEEF-vdW": [10.1, 10.6, 11.0], "r²SCAN+rVV10": [9.2, 9.8, 10.3], "range": [0.9, 0.8, 0.7]}}, "top_in_rev-vdW-DF2": {"depth_Å": 2.22, "height_over_the_clean_face's_outermost_atoms_Å": -1.98, "nearest_neighbours_Å": {"Si": [1.68], "Ni": [1.88, 1.92]}, "nearest_other_guest_Å": 3.26, "bader_charge_e": -1.36, "largest_move_of_a_film_atom_Å": 1.26, "strain_energy_of_the_film_without_its_guests_on_the_structures_mesh_eV": 4.16, "wavenumbers_cm-1": "492 669"}, "minima_on_its_two_sides_in_rev-vdW-DF2": {"outer": {"is": "shallow", "depth_Å": 1.81, "eV_against_the_top_on_the_structures_mesh": -0.55}, "inner": {"is": "deep", "depth_Å": 2.2, "eV_against_the_top_on_the_structures_mesh": -0.3}}}}, "doubts": ["Some of these results are doubtful; see the notes after them."], "notes_on_the_results": {"doubts": ["The shallow state has a whole plane of the film shifted sideways by 0.3 Å, so its energy may depend on the slab's size.", "The shallow state isn't the lowest that was found. A structure with a further guest on another site lies 0.24 eV lower, in rev-vdW-DF2 on the structures' mesh, and such structures weren't sought for themselves.", "The top before the shallow state has a whole plane of the film shifted sideways by 0.3 Å, so its energy may depend on the slab's size."]}, "run_times": ["rev-vdW-DF2 single points on a crystal at several volumes in VASP (8 atoms): 1,259 s on 16 vCPUs (AMD EPYC).", "RPBE single points on a crystal at several volumes in VASP (8 atoms): 200 s on 16 vCPUs (AMD EPYC).", "BEEF-vdW single points on a crystal at several volumes in VASP (8 atoms): 592 s on 16 vCPUs (AMD EPYC).", "r²SCAN+rVV10 single points on a crystal at several volumes in VASP (8 atoms): 719 s on 16 vCPUs (AMD EPYC).", "a search with the learned potential PET-MAD, 9 runs (56 to 62 atoms): 21 to 5,567 s each on 16 vCPUs (AMD EPYC, Intel Xeon).", "rev-vdW-DF2 relaxation of a slab in VASP, with the learned potential PET-MAD choosing the steps, 20 runs (56 to 62 atoms): 331 to 1,626 s each on 16 vCPUs (AMD EPYC, Intel Xeon).", "rev-vdW-DF2 single point on a slab in VASP, with Bader's charges by critic2, 7 runs (56 to 62 atoms): 396 to 774 s each on 16 vCPUs (AMD EPYC, Intel Xeon).", "RPBE, BEEF-vdW and r²SCAN+rVV10 single points on a slab in VASP, 6 runs (56 to 62 atoms): 1,947 to 3,279 s each on 16 vCPUs (AMD EPYC, Intel Xeon).", "rev-vdW-DF2 test for spin in VASP (56 atoms): 1,442 s on 16 vCPUs (AMD EPYC).", "rev-vdW-DF2 test for spin, force constants of a guest, and single point without it in VASP, 5 runs (62 atoms): 1,497 to 2,446 s each on 16 vCPUs (AMD EPYC, Intel Xeon).", "rev-vdW-DF2 search for a saddle in VASP, with the learned potential PET-MAD choosing the steps, 7 runs (62 atoms): 831 to 2,901 s each on 16 vCPUs (AMD EPYC, Intel Xeon).", "rev-vdW-DF2 band between two minima in VASP, with the learned potential PET-MAD choosing the steps (62 atoms): 11,772 s on 32 vCPUs (AMD EPYC).", "rev-vdW-DF2 relaxations from a saddle's two sides in VASP, with the learned potential PET-MAD choosing the steps (62 atoms): 1,512 s on 16 vCPUs (AMD EPYC).", "rev-vdW-DF2 relaxation of a molecule, and its single points in four functionals, in VASP, 2 runs (2 to 3 atoms): 132 to 209 s each on 16 vCPUs (AMD EPYC)."]}